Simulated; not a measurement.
{"formula": "MgIrAl2", "space_group": "Cmcm", "property": "optical response and colour of a metal", "method": {"name": "r²SCAN", "program": "dft", "known_error": "In our tests on 21 metals, its reflectance near 633 nm missed the measured one by 4 percentage points in the median, but by 19 to 28 in copper, TiN and AuAl₂, and in an earlier test by 38 in VN."}, "notes": ["The spectrum is that of independent particles, without local fields or spin–orbit coupling. The free electrons' damping isn't calculated, but taken as 0.1 eV. The transitions between bands are smeared by 0.1 eV, and their lifetimes, which would smooth peaks and dips, are left out.", "A reflectance is a flat surface's at normal incidence, and the colour is that of its mirror reflection in daylight. They and ε are means over polarisations. The film is free-standing and has that mean ε, and the sunlight is AM1.5G. The sphere is far smaller than the wavelength, and a value for a range is a mean over photon energy.", "The lowest plasmon is taken as the first energy at which ε₁ rises through zero with an ε₂ under 2, or under 5 if that zero is sharp. The strongest peak of energy loss can lie far higher. Over 8 eV ε₁ often grazes zero, so the plasmon can be many eV wide, and another zero could have counted. Its energy hasn't been tested against measurement."], "values": {"unscreened_plasma_energy_of_free_electrons_eV": 5.58, "least_unscreened_plasma_energy_over_polarisations_eV": 2.75, "polarisation_of_plasmon_and_onset": "along c", "lowest_plasmon_eV": 17.57, "interband_onset_eV": null, "reflectance_percent": {"450 nm": 46, "550 nm": 60, "633 nm": 65, "650 nm": 65}, "permittivity_at_633_nm": {"ε1": -9.7, "ε2": 16}, "interband_ε2": {"0.5 eV": 59, "0.75 eV": 34, "1 eV": 27, "1.25 eV": 27, "1.5 eV": 22, "2 eV": 14, "3 eV": 11, "5 eV": 6.7}, "plasmonic_quality_−ε1/ε2_at_633_nm": 0.62, "colour_CIELAB": {"L*": 82, "a*": 0, "b*": 12, "C*": 12}, "sunlight_absorbed_by_an_opaque_piece_percent": 35, "daylight_through_a_10_nm_film_percent": 34, "width_of_hyperbolic_range_eV": 0.0, "absorption_of_a_small_sphere_in_water_um2_per_um3": {"400 to 700 nm": 21, "700 to 1350 nm": 4.4}, "mean_interband_ε2_from_800_to_2500_nm": 31}, "structure": {"cell": {"a": 3.958, "b": 9.354, "c": 7.329}, "sites": [["Mg", "4c", 0, 0.0591, 0.25], ["Ir", "4c", 0, 0.7736, 0.25], ["Al", "8f", 0, 0.3485, 0.057]], "relaxed_in": "r²SCAN", "starting_structure": "a calculated one from the Alexandria database"}, "ground_state": {"method": "r²SCAN", "program": "dft", "energy_above_hull_meV_per_atom": 58, "magnetic_order": "none"}, "notes_on_the_results": {"notes": ["The free electrons' plasma energy is 5.58 eV (5.8 along a, 2.8 along b and 7.2 along c). The plasmon is given for light polarised along c, where the crystal conducts best. That polarisation's ε₁ first rises through zero at 4.22 eV, but with an ε₂ of 7.6 that is too damped to count as a plasmon. The lowest zero that is sharp, or has little loss, is the plasmon at 17.57 eV.", "For light polarised along c, the ε₂ of the transitions between bands is already over 1 at 0.3 eV, the lowest energy that is looked at, so no onset is given. A clear window, in which it stays under 1 just above the plasmon, is looked for only where the plasmon lies under 5 eV.", "At 633 nm, by axis, ε is −9.7 + 18i along a, −2.1 + 17i along b and −17 + 12i along c. Depending on the polarisation, it reflects 64% along a, 53% along b and 78% along c, a contrast of 24 points by the unrounded values.", "The absorption of a small sphere of it in water has no strong, clear peak between 0.5 and 5 eV, but rises to 79 μm² per μm³ by 5 eV. The sphere's plasmon needs ε₁ near −3.5 and a small ε₂.", "From 2.26 eV to 4.00 eV, ε₁ is negative for one polarisation and positive for another, and that is the widest of several such stretches. But to count as hyperbolic it has to be larger in size than ε₂ in both, and no such range is 0.05 eV wide. Within that stretch it comes nearest at 2.84 eV, where ε is −1.5 + 12i along a, 2.5 + 12i along b and −3.4 + 8.3i along c."]}, "run_times": {"this_property": ["r²SCAN single point with independent-particle optics (8 atoms, 480 k-points, 240-point k-mesh for the optics, 86 bands, k·p interpolation between the k-points): 63 s on 4 vCPUs (AMD EPYC)."]}}